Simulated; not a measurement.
{"formula": "BP3N6", "space_group": "P2_1/c", "property": "lattice thermal conductivity", "of": {"temperature_K": 300}, "method": {"name": "the phonons' Boltzmann equation with three-phonon, four-phonon and isotope scattering, and wave-like tunnelling between branches, on forces from r²SCAN", "program": "The DFT code, phono3py 4.13 and FourPhonon 1.3, with our own scripts for the force constants", "known_error": "In our test of r²SCAN near 300 K on 44 crystals that are bonded in three dimensions, it lay typically 13% above single crystals' measured values and 50% above polycrystals', and one in ten was off by a factor of 2."}, "notes": ["The conductivity is a mean over directions, for the perfect lattice as it is at 0 K, whether or not that survives to this temperature.", "The force constants were fitted to the forces in 70 randomly displaced supercells, with Born charges found by perturbation theory with r²SCAN.", "The strongest bonds set the cubic forces' share, which says little of a loosely held atom.", "The carriers' medians are weighted by the heat that each mode carries, and that of the free path needn't be the product of the other two. These medians follow whichever modes still carry the heat, so more scattering can raise them.", "Branches are counted from the lowest at each wavevector.", "The phonons' mesh has 105 wavevectors, and a listed mode's share of the heat is that of all its equivalent wavevectors together. The modes nearest Γ also stand for the longer waves that the mesh misses, so their shares, and those of the lowest frequencies, depend on the mesh.", "Tunnelling between branches is in the conductivity, and is left out of the shares of the heat and of the medians.", "The grains' walls are taken to scatter every phonon. The values by axis within one grain include tunnelling.", "The crystal is taken as perfectly ordered, and any mixing of its elements on one kind of site, as in a solid solution, would usually lower the conductivity, and greatly if their masses differ widely.", "An element's sites are numbered in the order in which the structure lists them.", "Wavevectors q are in the reciprocal axes of the conventional cell.", "The remaining notes are on the crystal's structure and ground state.", "The gap in r²SCAN is typically 20 to 30% too narrow, by our tests."], "structure": {"cell": {"a": 5.045, "b": 4.551, "c": 17.39, "beta": 106.4}, "sites": [["B", "4e", 0.2147, 0.0911, 0.3766], ["P", "4e", 0.0441, 0.0947, 0.2058], ["P", "4e", 0.2157, 0.6133, 0.036], ["P", "4e", 0.4602, 0.0888, 0.1181], ["N", "4e", 0.0548, 0.5543, 0.7946], ["N", "4e", 0.0757, 0.0154, 0.443], ["N", "4e", 0.2255, 0.068, 0.8578], ["N", "4e", 0.2878, 0.5559, 0.5372], ["N", "4e", 0.3298, 0.0498, 0.1902], ["N", "4e", 0.4909, 0.0566, 0.5947]], "relaxed_in": "r²SCAN", "starting_structure": "a calculated one from the Open Quantum Materials Database"}, "values": {"conductivity_W_per_m_K": 83, "conductivity_by_axis_W_per_m_K": {"a": 83, "b": 88, "c": 78}, "principal_conductivities_W_per_m_K": [77, 85, 88], "isotopically_pure_conductivity_W_per_m_K": 84, "conductivity_in_100_nm_grains_W_per_m_K": 24, "conductivity_by_axis_within_one_100_nm_grain_W_per_m_K": {"a": 27, "b": 26, "c": 18}, "frequency_below_which_heat_is_carried_in_100_nm_grains_cm-1": {"50%": 191, "90%": 382}, "percent_of_heat_by_the_lowest_three_branches_in_100_nm_grains": 29, "lattice_thermal_diffusivity_mm2_per_s": 39, "isochoric_heat_capacity_MJ_per_m3_K": 2.11, "heat_carriers": {"median_free_path_nm": 400, "median_speed_km_per_s": 6.0, "median_lifetime_ps": 56, "percent_of_heat_capacity_that_carries_half_the_heat": 0.8}, "frequency_below_which_heat_is_carried_cm-1": {"50%": 116, "90%": 263}, "percent_of_heat_by_frequency_cm-1": {"0 to 50": 9, "50 to 100": 32, "100 to 150": 29, "150 to 200": 12, "200 to 250": 6, "250 to 300": 4, "300 to 350": 3, "over 350": 4}, "percent_of_heat_by_branch": {"1": 24, "2": 24, "3": 13, "4": 6, "5": 9, "6": 4, "7 to 120": 20}, "modes_that_carry_the_most_heat": [{"branch": 2, "at": "q = (0, 0, 1/3)", "equivalent_wavevectors": 2, "frequency_cm-1": 47, "speed_km_per_s": 6.9, "lifetime_ps": 390, "percent_of_heat": 4.9}, {"branch": 1, "at": "q = (0, 1/7, 1/3)", "equivalent_wavevectors": 4, "frequency_cm-1": 76, "speed_km_per_s": 6.6, "lifetime_ps": 120, "percent_of_heat": 4.2}, {"branch": 1, "at": "q = (0, 0, 1/3)", "equivalent_wavevectors": 2, "frequency_cm-1": 44, "speed_km_per_s": 6.8, "lifetime_ps": 330, "percent_of_heat": 4.0}, {"branch": 2, "at": "q = (0, 1/7, 1/3)", "equivalent_wavevectors": 4, "frequency_cm-1": 87, "speed_km_per_s": 6.6, "lifetime_ps": 110, "percent_of_heat": 3.7}, {"branch": 5, "at": "q = (0, 1/7, 1/3)", "equivalent_wavevectors": 4, "frequency_cm-1": 133, "speed_km_per_s": 9.5, "lifetime_ps": 51, "percent_of_heat": 3.6}, {"branch": 3, "at": "q = (0, 0, 1/3)", "equivalent_wavevectors": 2, "frequency_cm-1": 67, "speed_km_per_s": 8.4, "lifetime_ps": 190, "percent_of_heat": 3.4}, {"branch": 2, "at": "q = (0, 1/7, 0)", "equivalent_wavevectors": 2, "frequency_cm-1": 76, "speed_km_per_s": 7.0, "lifetime_ps": 140, "percent_of_heat": 3.2}, {"branch": 2, "at": "q = (1/5, 0, 0)", "equivalent_wavevectors": 2, "frequency_cm-1": 95, "speed_km_per_s": 6.7, "lifetime_ps": 100, "percent_of_heat": 3.0}], "heat_capacity_weighted_anharmonic_linewidth_percent_of_frequency": 0.28, "cubic_forces_at_classical_thermal_displacements_percent_of_harmonic": 10, "four_phonon_percent_of_heat_carrying_phonons_scattering": 2, "tunnelling_percent_of_conductivity": 1}, "ground_state": {"method": "r²SCAN", "program": "dft", "energy_above_hull_meV_per_atom": 11, "magnetic_order": "none"}, "notes_on_the_results": {"notes": ["The direction of the lowest principal value lies 13° from c.", "The conductivity would be 3% higher without four-phonon scattering, and 1% lower in the relaxation-time approximation.", "Our own correction for the longest sound waves, which phono3py's mesh samples poorly, gives 18% of the conductivity.", "By the fitted force constants, the lowest optical mode at Γ is 126 cm⁻¹, moving the atoms mostly along a, with 50% of its kinetic energy on P (24% on P2 and 17% on P3) and 44% on N (11% on N2 and 10% on N6); and the lowest mode of the waves that double the cell, at q = (0, 0, 1/2), is 64 cm⁻¹, moving the atoms mostly along b, with 50% of its kinetic energy on P (17% on P3 and 17% on P1) and 45% on N. A mode can be low because its atoms are heavy, so these shares needn't show which atom is held most loosely.", "A separate calculation of its harmonic spectrum, by frozen waves, found no imaginary mode at its own wavevectors."]}, "run_times": {"this_property": ["Drawing of randomly displaced supercells: 5 s on 4 vCPUs (Intel Xeon).", "r²SCAN single point, 74 runs: from 8 s (120 atoms, 3 k-points) to 52 s (200 atoms, 4 k-points) on 16 vCPUs, summing to 27 min.", "r²SCAN DFPT permittivity and Born charges with their ground state (40 atoms, 24 k-points, further k-points of its own for the field's response): 50 s on 16 vCPUs (Intel Xeon).", "phono3py and FourPhonon, phonon Boltzmann transport with three-phonon scattering and randomly sampled four-phonon processes, after a fit of force constants to given forces (40 atoms, 105 three-phonon q-points): 14 min on 16 vCPUs (AMD EPYC).", "Together these used 11 vCPU-hours."]}}